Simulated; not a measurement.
{"material": "amorphous Hf₆₄Ta₃₆ oxide", "family": "amorphous high-κ oxides", "design": {"base": "Hf", "second": "Ta", "second_percent": 36, "third": null, "third_percent": 0, "fourth": null, "fourth_percent": 0, "nitrogen": 0}, "nominal_atomic_percent": {"Hf": 20.13, "O": 68.55, "Ta": 11.32}, "method": "The learned potential PET-MAD-S 1.6 cooled 6 melts of about 101 atoms (starting temperature 4400 to 4500 K) at 96 to 99 K/ps, with its pressure corrected to DFT's, to 45% of their starting temperature, and then to 300 K in a few ps. r²SCAN+rVV10 then relaxed each glass's atoms and volume at 0 K. Springs kept the hot anions from pairing. So fast a quench leaves more disorder than a real glass has, and the composition may really crystallise or unmix. VASP then calculated the cells in r²SCAN+rVV10 at one k-point, without spin. A cell counts as relaxed if no force is over 0.15 eV/Å. A learned potential proposes how the ions follow a strain or a field, and directions in which it slides are pinned. That can leave one cell's modulus a fifth too high. The moduli are Voigt's averages, an upper bound. Neighbours are counted within 1.32 times the cation's usual distance to its three nearest anions, and their means are over the cations. The mean bond length averages each kind of bond's median. The formation energy is from the elements' crystals and molecules, whose runs had their own cutoff and k-meshes, with no correction. The electrons' responses are plain r²SCAN's. The spectrum is of independent electrons on a finer mesh, with the empty bands raised by HSE06's shift. Tauc's line is fitted where α is 30,000 to 200,000 per cm, and no gap is given where it ends well below the cells' lowest transitions. The index is at 633 nm, from ε∞ in a finite field, with that spectrum's dispersion.", "check_against_measurements": {"summary": "Against measurements on dense films and bulk glasses of oxides and oxynitrides, this method's mean error, and its root-mean-square error in a change, were: density 1% low and 5% (45 cases); Young's modulus 18% low and 21% (29 cases); index 1% high and 3% (34 cases); dielectric constant κ 3% low and 37% (76 cases); Tauc gap 13% low and 23% (31 cases, and 1 with no value). Over amorphous materials of all sorts, they were 1% high and 2% for 50 bond lengths, and 1% high and 13% for 53 coordination numbers. No formation energy or thermal conductivity was compared.", "properties": {"density": {"bar": "met", "least_change_taken_as_resolved": "12%"}, "Young's modulus": {"bar": "missed, with an error in a change of 21% (23% among films), against a bar of 11% and 64% for predicting no change", "least_change_taken_as_resolved": "26%"}, "refractive index": {"bar": "missed, with an error in a change of 4.1% among films, against a bar of 3.5% and 19% for predicting no change", "least_change_taken_as_resolved": "7%"}, "dielectric constant κ": {"bar": "missed, with an error in a change of 37% (45% among films), against a bar of 15% and 90% for predicting no change", "least_change_taken_as_resolved": "57%"}, "Tauc gap": {"bar": "missed, with an error in a change of 23%, against a bar of 9% and 39% for predicting no change", "least_change_taken_as_resolved": "26%"}, "mean bond length": {"bar": "missed, with an error in a change of 2.7% among films, against a bar of 2% and 22% for predicting no change", "least_change_taken_as_resolved": "4%"}, "mean coordination number": {"bar": "missed, with an error in a change of 13% (15% among films), against a bar of 10% and 69% for predicting no change", "least_change_taken_as_resolved": "17%"}}}, "density_g_per_cm3": {"mean": 9.081, "standard_error": 0.092, "cells": 6}, "youngs_modulus_gpa": {"mean": 134.952, "standard_error": 9.664, "cells": 6}, "refractive_index": {"mean": 2.134, "standard_error": 0.016, "cells": 4}, "static_dielectric_constant": {"mean": 19.65, "standard_error": 0.65, "cells": 4}, "tauc_gap_ev": {"mean": 4.735, "standard_error": 0.071, "cells": 4}, "mean_coordination": {"mean": 6.311, "standard_error": 0.066, "cells": 6}, "mean_bond_length_angstrom": {"mean": 2.068, "standard_error": 0.003, "cells": 6}, "formation_energy_ev_per_atom": {"mean": -3.463, "standard_error": 0.01, "cells": 6}, "reuss_lower_bound_on_youngs_modulus_gpa": 114.202, "neighbours": {"Hf": {"O": {"number": 6.492, "median_distance_angstrom": 2.11}}, "O": {"Hf": {"number": 1.913, "median_distance_angstrom": 2.11}, "Ta": {"number": 0.983, "median_distance_angstrom": 1.986}}, "Ta": {"O": {"number": 5.985, "median_distance_angstrom": 1.986}}}, "spectrum": {"note": "Near and below the gap it includes the defect states that so fast a quench leaves.", "photon_energy_ev": [3.7, 4.2, 4.7, 5.2, 5.7, 6.2, 6.7, 7.2, 7.7], "epsilon_2": [0.0, 0.0, 0.018, 0.315, 1.131, 2.371, 3.955, 4.842, 5.227]}, "notes_on_the_results": {"remarks": ["HSE06's highest filled and lowest empty levels at Γ, which may be a defect's, lie 4.84, 4.78, 4.87, 4.52 eV apart in the cells. It puts the six levels on each side of the gap 1.08 eV further apart, on average, than r²SCAN does.", "Tauc's line is fitted to the cells' mean r²SCAN spectrum of independent electrons, raised by that much, where α is 30,000 to 200,000 cm⁻¹. α first reaches 10,000 cm⁻¹ at 5.00 eV and 100,000 cm⁻¹ at 5.65 eV.", "The cells' own indices are 2.143, 2.094, 2.128, 2.170, and those cells' mean density is 9.066 g/cm³."]}, "run_times": ["melt and quench on the learned potential PET-MAD-S 1.6 (with VASP's single points, to correct its pressure), 4 runs (98 to 102 atoms): 5,682 to 9,599 s each on 4 vCPUs (AMD EPYC).", "r²SCAN+rVV10 relaxation in VASP, 6 runs (98 to 102 atoms): 451 to 688 s each on 16 vCPUs (AMD EPYC, Intel Xeon).", "r²SCAN response to a field in VASP, 4 runs (98 to 102 atoms): 1,473 to 4,706 s each on 16 vCPUs (AMD EPYC, Intel Xeon).", "r²SCAN+rVV10 force constants in VASP, 4 runs (98 to 102 atoms): 491 to 785 s each on 16 vCPUs (AMD EPYC, Intel Xeon).", "r²SCAN+rVV10 elastic constants in VASP, 6 runs (98 to 102 atoms): 1,075 to 1,514 s each on 16 vCPUs (AMD EPYC).", "HSE06 levels in VASP, 4 runs (98 to 102 atoms): 180 to 518 s each on 16 vCPUs (AMD EPYC, Intel Xeon).", "r²SCAN optical spectrum in VASP, 4 runs (98 to 102 atoms): 670 to 1,130 s each on 16 vCPUs (AMD EPYC, Intel Xeon).", "melt and quench on the learned potential PET-MAD-S 1.6, 2 runs (102 atoms): 5,418 to 5,732 s each on 4 vCPUs (Intel Xeon)."]}